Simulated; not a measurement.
{"formula": "CsC6", "space_group": "P6_3/mmc", "property": "Bader charges", "method": {"name": "r²SCAN, with Bader's analysis of the density", "program": "our DFT code", "known_error": "In our tests on over 100 crystals, our DFT code's and VASP's mean charges of an element differed by 0.01 e in the median, and by about 0.3 e at most, in perchlorates, where our DFT code's match a calculation with all the electrons."}, "notes": ["A Bader charge is not an oxidation state: in a salt it's usually smaller, and in an alloy it also counts how the atoms share the space.", "Our own script averages the atoms' charges, and gives any maximum of the density on a bond between two like atoms of a non-metal or metalloid to those atoms.", "Electrons between the atoms, as in an electride, count as an atom's unless the density has a maximum there."], "values": {"mean_charges_e": {"Cs": 0.67, "C": -0.11}, "mean_basin_volumes_Å3": {"Cs": 39.7, "C": 9.2}}, "structure": {"cell": {"a": 4.301, "c": 11.864}, "sites": [["Cs", "2c", "1/3", "2/3", 0.25], ["C", "12i", 0.3334, 0, 0]], "relaxed_in": "r²SCAN", "starting_structure": "a calculated one from the Open Quantum Materials Database"}, "ground_state": {"method": "r²SCAN", "program": "our DFT code", "energy_above_hull_meV_per_atom": 5, "magnetic_order": "none"}, "run_times": {"this_property": ["Our DFT code, r²SCAN single point with Bader charges (14 atoms, 720 k-points): 18 s on 4 vCPUs (Intel Xeon)."]}}